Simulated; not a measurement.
{"formula": "KIrCl2F4", "space_group": "P4_2/mcm", "property": "Bader charges", "method": {"name": "r²SCAN, with Bader's analysis of the density", "program": "our DFT code", "known_error": "In our tests on over 100 crystals, our DFT code's and VASP's mean charges of an element differed by 0.01 e in the median, and by about 0.3 e at most, in perchlorates, where our DFT code's match a calculation with all the electrons."}, "notes": ["A Bader charge is not an oxidation state: in a salt it's usually smaller, and in an alloy it also counts how the atoms share the space.", "Our own script averages the atoms' charges, and gives any maximum of the density on a bond between two like atoms of a non-metal or metalloid to those atoms.", "The values leave out spin–orbit coupling.", "The remaining notes are on the crystal's structure and ground state.", "The ground state's band edges weren't searched for again with spin–orbit coupling, so its gap with that may be too wide. The ground state's two gaps alone don't show whether spin–orbit coupling has inverted the bands.", "With spin–orbit coupling a gap in r²SCAN is usually too narrow, unless the bands are inverted, so it needn't be nearer the real one than the gap without.", "The magnetic orders were compared without spin–orbit coupling, which is strong on Ir, and can change which is lowest.", "r²SCAN can choose the wrong magnetic order, or give one to a crystal that really has none."], "caution": "The crystal's structure or ground state is in some doubt; see the notes after the results.", "structure": {"cell": {"a": 5.561, "c": 10.689}, "sites": [["K", "2b", 0, 0, 0.25], ["Ir", "2c", 0.5, 0.5, 0], ["Cl", "4i", 0.2105, 0.2105, 0], ["F", "8o", 0.3276, 0.3276, 0.3761]], "relaxed_in": "r²SCAN", "starting_structure": "a calculated one, made by putting other elements into a structure from the Materials Project or the Crystallography Open Database and relaxing it with the learned potential PET-OMat"}, "values": {"mean_charges_e": {"K": 0.91, "Ir": 2.17, "Cl": -0.38, "F": -0.58}, "mean_basin_volumes_Å3": {"K": 21.2, "Ir": 11.7, "Cl": 28.8, "F": 16.5}}, "ground_state": {"method": "r²SCAN", "program": "our DFT code", "energy_above_hull_meV_per_atom": 28, "magnetic_order": "antiferromagnetic"}, "notes_on_the_results": {"notes": ["The basins leave out 5% of the cell, where the density is under 0.001 electrons per bohr³.", "The remaining notes are on the crystal's structure and ground state.", "Without a U, the gap in r²SCAN of a compound with moments on an open d shell can be several times too narrow.", "By the formula's charges, its Ir has four 5d electrons, and in an octahedron spin–orbit coupling usually leaves such an ion with no moment (J = 0). So the real crystal may well have no moments on Ir, and no order of them. In our tests K₂OsBr₆ and Ba₂YIrO₆ kept their moments even with the coupling, though both are really non-magnetic (Warzanowski et al., doi:10.1103/PhysRevB.108.125120, 2023; and Hammerath et al., arXiv:1707.06027, 2017)."]}, "run_times": {"this_property": ["Our DFT code, r²SCAN single point with Bader charges (32 atoms, 64 k-points, spin-polarised): 32 s on 16 vCPUs (Intel Xeon)."]}}